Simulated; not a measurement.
{"property": "XPS core-level shifts at a defect", "host": "rhombohedral LaAlO₃", "formula": "LaAlO3", "space_group": "R-3c", "defect": "a vacancy of O", "symbol": "v_O(0)", "charge": 0, "series": ["Core-level shifts of the host's atoms around native defects in rhombohedral LaAlO₃"], "method": "Every value is calculated by DFT, and not measured, in the plane-wave PAW program VASP 6.6.1. The cell has 160 sites, on a lattice from r²SCAN in our DFT code, with one mean-value k-point, a cutoff of 410 eV and the PAW files Al_GW, La and O. The start is the lowest state of this charge in an earlier search of many sites, shapes and spins, in r²SCAN and HSE06. Its relaxation is in the meta-GGA r²SCAN, as a closed shell. That state's bonds, charges and core levels are used to choose at most three atoms, within 5.5 Å of the defect. On that structure, r²SCAN, the screened hybrid HSE06 and the GGA PBEsol give each one's binding energy as the difference of two total energies (ΔSCF), without and with a whole core hole. Its electron leaves the cell, the valence electrons relax, and the atoms and the other core electrons are held. The hole has no spin, and there is no spin–orbit coupling. Such an energy holds a constant of the PAW file, so only its shift is given, from a reference in the same supercell. Our own code aligns each cell with the perfect one by its far atoms' core levels, and takes out the potential of a charged defect's images, as Kumagai and Oba's point charges (Phys. Rev. B 89, 195205) in the crystal's calculated static permittivity. Bader charges are from critic2, with the smooth valence density summed in the whole density's basins, so they can differ from all-electron ones. The warm-ups start from neutral atoms' density, which in a charged cell draws a harmless warning from VASP's mixer (BRMIX).", "definitions": "A positive shift is to a higher binding energy. It's that between two peaks of one sample, with one Fermi level, in the limit of few defects. A defect that moves the Fermi level also moves all the peaks together, which isn't counted. A charged defect's own potential is counted, with no screening by free carriers or by a nearby defect of the other sign. The initial-state part is from the Kohn–Sham core level in the ground state, and the screening part is the rest, which is negative where the electrons screen the hole better than at the reference. The final state is the one that an SCF with a closed shell reached, and there are no satellites, widths or intensities. Few atoms lie beside a dilute defect, so a shift doesn't show that its peak could be seen. A small v is a vacancy.", "lab_check": "This method missed its lab check, whose mark was a mean miss of 25%. On 36 shifts of a host's atom with one or two known bonds changed, r²SCAN's mean miss was 0.63 eV, or 56% of the measured shifts' mean size (59% in HSE06 and 52% in PBEsol). Of the 34 that were measured at 0.3 eV or more, it gave 33 the right sign and 1 almost no shift, but it gave the smaller shift of Si–H in silicon the wrong sign. All are lines of O, C, Si, Ge or As, so no metal's line was checked, and none was measured at a lone defect in a bulk crystal. They are of the same bond at a surface, at an interface or in a film, where its strain, screening and charge differ. Our shift was too large in 13 of the 14 where our defect was charged (mostly O–H), and too small in 15 of the 22 where it was neutral. On 6 shifts between two forms of a guest, mostly in heavily doped or implanted samples, r²SCAN's mean miss was 2.55 eV (89%), with every sign right. Most of that miss is from two shifts in SiO₂ between forms of opposite charge, which it made about 2.5 times too large.", "known_error": "In our tests in r²SCAN, a cell about twice as large moved 35 shifts at 16 charged defects by a mean 0.02 eV (1.5% of their mean size) and at most 0.08, and 12 shifts at 6 neutral ones by a mean 0.04 eV (6%) and at most 0.15, at a deep defect in silicon. A cutoff of 600 eV with harder PAW files for the light elements moved 20 shifts by a mean 0.01 eV (0.7%). Like atoms' core levels in the perfect cells differ by up to 0.04 eV, and mostly by under 0.01, so a shift of under 0.1 eV means little. Searching 61 defects again, with three times the random moves, found a lower state at 7 of their 183 stable charges (4%).", "notes": ["Any electrons in the empty site are counted in its neighbours' Bader charges, and can be shared out unevenly among like atoms, so only their sum is reliable.", "In our tests on a few gas molecules, the frozen core of this PAW file for Al put two Al 2p shifts a mean 0.15 eV (12%) off all-electron ΔSCF's in PySCF."], "lines": [{"line": "Al 2p", "atom": "Al1", "which": "the Al whose bonds the defect changes most, or one of several such, which is on or near a site of its own, 1.9 Å from the nearest part of the defect", "neighbours_in_r²SCAN": "5 O at 1.88 to 1.90 Å", "Bader_charge_in_r²SCAN_e": 2.04, "against": "the line of Al in the perfect crystal", "shift_eV": {"r²SCAN": -0.46, "HSE06": -0.44, "PBEsol": -0.37}, "agreement_between_methods": "The three methods agree on the sign. They span 0.09 eV, or 21% of their mean size.", "parts_in_r²SCAN_eV": {"initial_state": 0.02, "screening": -0.48}, "alignment_and_images_included_in_r²SCAN_eV": -0.03, "reference_sites_in_r²SCAN": [{"neighbours": "6 O at 1.90 Å", "Bader_charge_e": 2.52}]}, {"line": "O 1s", "atom": "O7", "which": "of the O at and around the defect, the one with the largest initial-state shift, which is on or near a site of its own, 2.7 Å from the nearest part of the defect", "neighbours_in_r²SCAN": "2 Al at 1.90 to 1.92 Å and 4 La at 2.55 to 2.80 Å", "Bader_charge_in_r²SCAN_e": -1.57, "against": "the line of O in the perfect crystal", "shift_eV": {"r²SCAN": 0.02, "HSE06": 0.01, "PBEsol": 0.04}, "agreement_between_methods": "The three methods agree that it's within 0.1 eV of zero. They span 0.03 eV.", "parts_in_r²SCAN_eV": {"initial_state": 0.17, "screening": -0.15}, "alignment_and_images_included_in_r²SCAN_eV": -0.03, "reference_sites_in_r²SCAN": [{"neighbours": "2 Al at 1.90 Å and 4 La at 2.52 to 2.85 Å", "Bader_charge_e": -1.55}]}], "structure_in_r²SCAN": {"shape": "A 6-fold site of O is empty.", "largest_force_eV_per_Å": 0.03, "triplet_above_the_closed_shell_at_this_structure_and_k_point_eV": 1.96, "nearest_and_most_shifted_atoms": {"columns": "atom, x, y and z (Å from the defect's middle), Bader charge (e), and initial-state shift (eV; Al 2p, La 3d and O 1s) from its own site in the perfect crystal, or for one of the defect's own atoms from its reference", "rows": ["Al1 1.444 0.635 -1.105 +2.04 +0.02", "Al2 -1.273 -0.933 1.103 +2.05 +0.02", "La3 -1.247 2.162 0.001 +2.00 -0.15", "O4 0.149 1.503 -2.184 -1.58 +0.16", "O5 1.269 -0.941 -2.142 -1.58 +0.12", "La6 1.414 0.631 2.172 +2.04 -0.24", "O7 -1.388 0.615 2.193 -1.57 +0.17", "La8 -1.254 -0.911 -2.172 +2.05 -0.25", "O9 0.166 -1.576 2.153 -1.58 +0.12", "O10 -2.662 -0.243 0.013 -1.57 +0.16", "O11 -1.109 -2.436 -0.037 -1.58 +0.11", "O12 1.554 2.192 -0.024 -1.57 +0.16", "O13 2.678 -0.250 0.024 -1.58 +0.12", "La14 1.412 -2.444 -0.001 +2.08 -0.27", "O15 0.168 2.808 2.184 -1.55 -0.02", "O16 -2.531 1.248 -2.210 -1.55 -0.02"]}, "primitive_cell_Å": ["-2.6844 1.5498 4.3704", "-2.6844 -1.5498 -4.3704", "0.0000 -3.0997 4.3704"], "supercell_matrix": [[-1, 1, -1], [-1, 1, 3], [3, 1, -1]], "nearest_image_Å": 13.1}, "run_times": ["r²SCAN relaxation in VASP, with core levels and a triplet's single point (159 atoms): 1,188 s on 16 vCPUs (AMD EPYC).", "r²SCAN relaxation of the perfect cell in VASP, with core levels (160 atoms): 335 s on 16 vCPUs (Intel Xeon).", "r²SCAN single point in VASP, and its Bader charges in critic2, 2 runs (159 to 160 atoms): 274 to 338 s each on 16 vCPUs (Intel Xeon).", "r²SCAN single points without a core hole and with each, in VASP, from a semilocal warm-up, 3 runs (159 to 160 atoms): 584 to 760 s each on 16 vCPUs (AMD EPYC, Intel Xeon).", "HSE06 single point without a core hole, in VASP, from a semilocal warm-up, 2 runs (159 to 160 atoms): 1,939 to 2,153 s each on 16 vCPUs (AMD EPYC).", "HSE06 single point with a core hole, in VASP, from a semilocal warm-up, 4 runs (159 to 160 atoms): 1,308 to 2,111 s each on 16 vCPUs (AMD EPYC, Intel Xeon).", "PBEsol single points without a core hole and with each, in VASP, from a semilocal warm-up, 3 runs (159 to 160 atoms): 439 to 542 s each on 16 vCPUs (AMD EPYC).", "PBEsol single point without a core hole, in VASP, from a semilocal warm-up (160 atoms): 353 s on 16 vCPUs (AMD EPYC)."]}